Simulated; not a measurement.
{"formula": "Y2Pd6P", "space_group": "Fm-3m", "property": "relaxed structure and formation energy", "method": {"name": "r²SCAN", "program": "dft", "known_error": "On alloys and other crystals with few anions or none in our tests, it missed measured formation enthalpies by 0.05 eV per atom and volumes by 1.5% on average. Its competing phases and elements may have used any of our builds. Put on one zero, their energies agreed within 0.13 meV per atom in nine of ten, but about one magnetic run in fifty ended in another state."}, "notes": ["A learned potential took the relaxation's first steps, and DFT finished it. No distortion of lower symmetry was looked for, except any that an order of spins or orbitals brings, so the crystal may be unstable against one.", "The hull is built from a list of measured and predicted phases of these elements, in the same method. Most of those were relaxed by a learned potential and then loosely by DFT, which in a few left the potential's cell as it was.", "In our tests the cohesive energies of 22 transition metals missed by 0.4 eV per atom on average, and a compound carries its elements' errors in proportion.", "The states at the Fermi level are averaged over about 0.1 eV.", "The formation energy is relative to hcp Y (ferromagnetic in r²SCAN, unlike the real metal; the moments lower that metal by about 40 meV per Y atom), fcc Pd (ferromagnetic in r²SCAN, unlike the real metal; the moments lower that metal by about 10 meV per Pd atom) and black P (measured enthalpies usually start from red P or else from white P, which lies higher).", "Our list of phases has no other structure of this formula, so none was compared."], "caution": "Some of these results are doubtful; see the notes after them.", "structure": {"cell": {"a": 8.575}, "sites": [["Y", "8c", 0.25, 0.25, 0.25], ["Pd", "24e", 0.2676, 0, 0], ["P", "4a", 0, 0, 0]], "relaxed_in": "r²SCAN", "before_relaxation": {"source": "a calculated one from the Alexandria database", "space_group": "Fm-3m", "cell": {"a": 8.639}, "sites": [["Y", "8c", 0.25, 0.25, 0.25], ["Pd", "24e", 0.2671, 0, 0], ["P", "4a", 0, 0, 0]]}}, "values": {"formation_energy_eV_per_atom": -0.884, "energy_above_hull_meV_per_atom": 62, "cohesive_energy_eV_per_atom": 4.91, "band_gap_eV": 0.0, "states_at_fermi_level_per_eV_per_atom": 0.39, "unenhanced_sommerfeld_coefficient_mJ_per_K2_per_mol_of_atoms": 0.91, "density_g_per_cm3": 8.93, "volume_Å3_per_atom": 17.51, "magnetic_order": "none", "dimensions_of_bonding": 3, "is_polar": false, "nearest_neighbours_Å": {"Pd–P": 2.29, "Y–Pd": 3.04}, "neighbours": {"Y": "12 Pd at 3.04 Å [cuboctahedron]", "Pd": "1 P at 2.29 Å, 4 Pd at 2.82 Å and 4 Y at 3.04 Å", "P": "6 Pd at 2.29 Å [PPd₆ octahedron]"}, "lowest_mixture_of_other_formulas": [{"formula": "Y4Pd12P", "space_group": "Im-3m", "share_of_atoms": 0.73, "formation_energy_eV_per_atom": -0.929, "structure_is_from": "Alexandria"}, {"formula": "Y3Pd20P6", "space_group": "Fm-3m", "share_of_atoms": 0.172, "formation_energy_eV_per_atom": -0.766, "structure_is_by_analogy": true}, {"formula": "YPdP", "space_group": "P6_3/mmc", "share_of_atoms": 0.098, "formation_energy_eV_per_atom": -1.387, "structure_is_by_analogy": true}], "energy_above_that_mixture_meV_per_atom": 62}, "notes_on_the_results": {"notes": ["In a separate calculation of its elastic constants at 0 K, a strain lowered the structure's energy, so it came out mechanically unstable. These values are for it undistorted.", "No lower state came from starting with parallel spins."]}, "run_times": {"relaxation_and_ground_state": ["The learned potential PET-MAD, first guess at the structure, which DFT may not use (9 atoms): 9 s on 4 vCPUs (AMD EPYC).", "r²SCAN single point, 5 runs (9 atoms): from 5 s (6×6×6 k-mesh, light settings) to 9 s (6×6×6 k-mesh, spin-polarised, light settings) on 4 vCPUs (AMD EPYC), summing to 38 s.", "r²SCAN relaxation (9 atoms, 6×6×6 k-mesh, 7 steps): 15 s on 4 vCPUs (AMD EPYC).", "r²SCAN single point with band energies (9 atoms, 7×7×7 k-mesh, bands at 68 k-points): 16 s on 4 vCPUs (AMD EPYC).", "Together these used 5.2 vCPU-minutes."]}}